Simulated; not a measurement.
{"material": "amorphous SiO₂/largely crystalline HfO₂ with an oxide layer of Be, at 10.9×10¹⁴ cations/cm²", "family": "thinner and thicker dipole layers between amorphous silica and largely crystalline hafnia", "design": {"dopant": "Be", "codopant": null, "share": 50, "cations": 12}, "added_cations_1e14_per_cm2": {"Be": 10.88}, "method": "Learned potentials made this structure. NEP89 quenched the two films, and PET-MAD relaxed them, and then, with every mass set to 25 u, melted the middle of the stack at 5000 K, held it at 3200 K for 4.5 ps, cooled it to 1400 K in 9 ps and then to 100 K, and relaxed it. r²SCAN at 500 eV (PAW, Γ point, dipole correction) then relaxed it for up to 12 steps, towards 0.12 eV/Å. Atoms tagged 0 stayed where the potentials put them, and those tagged 2 moved as one body. The undoped stacks' and crystalline oxides' values were calculated beforehand in the DFT code, with the same PAW files. A threshold shift is the vacuum step of a blank, which is the same stack with a layer of HfO₂, less this stack's. The blank's layer has as many cations as this one. What HSE06 adds to the blank is taken from a blank with eight. No cell was tested for whether bonds still join the silica to the hafnia.", "check_against_measurements": "At this dose the method failed its check. With La, Al and Y, mean shifts from the blank were 0.37 V off, where predicting no shift gives 0.29, though the three came out in the measured order. From the stack with no layer, which wasn't the check's zero, they were 0.20 V off. The measured values were interpolated or scaled from other doses, and the other elements and quantities are unchecked at this one. No measured shift was compared for Be.", "limits": "There is no silicon channel, gate metal or fixed charge, and the layer was put at the interface by hand. The potentials have no explicit long-range electrostatics. PET-MAD's energies favour large dipoles more than r²SCAN's do, so it probably exaggerates differences between layers. The slab's free faces can set its gap. The melt's height is fixed by an assumed volume for each oxide, which the added thickness mostly repeats.", "note": "This is one small glass. Its step scatters from glass to glass by 0.6 to 1.2 V, depending on the layer, so only the mean of many is a prediction. A state's shares are as the DFT code divides it among the atoms, and another division would give other shares.", "zero_of_the_shifts": "The blank only adds HfO₂ to HfO₂, which should shift nothing, yet its vacuum step lies 0.41 ± 0.05 V from that of the stack with no layer, for an unknown cause. So the zero of these shifts is unsure by about that much, and those from the blank were mostly more negative than the measured ones. This layer's mean shift is negative from the blank and positive from the stack with no layer, so the calculation doesn't show which way it moves a threshold.", "threshold_shift_of_all_cells_V": {"mean": -0.054, "standard_error": 0.084, "cells": 128, "mean_from_the_stack_with_no_layer": 0.356}, "r2SCAN": {"vacuum_step_hafnia_less_silica_eV": 0.259, "slab_gap_eV": 4.173, "highest_filled_state_shares": {"Si": 0.0, "O": 0.94, "Hf": 0.06, "Be": 0.0}, "lowest_empty_state_shares": {"Si": 0.01, "O": 0.37, "Hf": 0.62, "Be": 0.01}, "threshold_shift_V": -0.998, "largest_force_left_eV_per_angstrom": 0.113, "dopants": {"Be": {"effective_coordination_number": 3.46, "oxygen_bond_angstrom": 1.616, "share_of_its_oxygens_on_Si": 0.53, "share_of_its_oxygens_on_Hf": 0.5}}, "Si_O_Si_bridges": 39, "oxygens_on_one_Si": 18, "O_O_bonds": 0}, "structure_from_the_learned_potentials": {"cell_angstrom": [10.5, 10.5, 29.0], "elements": "Si O O Si Si Si Si O O Si Si O Si O O O O O O Si O O Si O O O O Si O Si O Si O O O O O O Si O O O Si O Si O Si Si O Si O Si Si O O Si O O O O O O O Si O Si O O O O O O O O O O Hf O O O O O O Hf Hf O Hf Hf Hf Hf O Hf O O Hf Hf Hf O O O O O O Hf Hf O O O O O O O Hf O O Hf O O O O O Hf O Hf O O O O O O O Hf O Hf O Hf Hf O O O Hf O Hf Hf Be O O Be Be Be Be O O Be Be Be Be Be Be O O O O O O O O Be", "tags": "111001111100101010001101100110101000101010111000011100101001101101110101111211211211111112111211211121221121112122111221211122121221121121112211111111111111111111111111", "positions_angstrom": [[1.949, 1.785, 15.895], [4.194, 4.319, 10.869], [4.579, 6.718, 11.729], [3.596, 3.694, 6.637], [5.059, 10.08, 8.457], [5.726, 2.286, 13.629], [3.531, 5.517, 11.77], [8.417, 10.25, 12.182], [2.116, 1.251, 14.416], [1.26, 8.352, 12.516], [6.963, 6.134, 8.224], [6.933, 4.547, 8.515], [9.483, 9.782, 11.025], [4.485, 0.013, 5.246], [5.672, 3.753, 14.195], [4.47, 0.942, 7.761], [1.892, 2.747, 12.094], [0.477, 1.61, 7.904], [4.698, 9.013, 7.309], [1.615, 8.083, 7.096], [5.35, 0.085, 17.405], [10.388, 5.868, 9.354], [4.222, 6.594, 6.59], [10.453, 4.255, 11.404], [8.002, 3.624, 10.762], [10.227, 4.294, 7.246], [6.672, 10.283, 8.623], [3.661, 9.485, 11.378], [2.791, 0.312, 11.974], [5.058, 1.201, 6.244], [7.143, 1.769, 13.212], [3.952, 9.093, 5.845], [9.965, 0.155, 9.752], [4.401, 7.62, 5.309], [2.312, 8.982, 5.887], [0.42, 6.954, 7.023], [3.194, 5.244, 13.358], [8.428, 6.353, 7.522], [4.346, 3.238, 9.664], [5.656, 6.439, 7.332], [0.297, 9.461, 11.9], [4.059, 3.789, 8.184], [3.186, 1.918, 11.7], [3.378, 2.005, 10.113], [7.236, 3.253, 9.44], [4.502, 2.638, 5.793], [7.608, 0.792, 7.724], [0.862, 3.185, 7.721], [8.03, 2.126, 8.596], [7.797, 7.382, 10.837], [5.818, 2.681, 16.744], [0.915, 4.923, 10.197], [9.959, 5.845, 7.762], [2.048, 3.235, 6.621], [8.901, 8.435, 10.347], [10.395, 0.1, 8.158], [6.866, 6.969, 9.6], [1.39, 3.783, 9.148], [3.802, 5.15, 5.988], [4.328, 9.716, 9.911], [2.51, 8.333, 11.449], [8.996, 0.065, 7.295], [0.598, 3.941, 13.981], [5.03, 1.32, 16.409], [0.916, 9.347, 7.897], [0.409, 3.126, 12.623], [5.807, 2.586, 9.763], [8.605, 7.685, 13.74], [6.688, 1.162, 6.408], [2.093, 5.705, 10.949], [2.917, 7.122, 7.505], [8.642, 6.159, 11.499], [4.034, 5.549, 19.083], [1.061, 7.868, 19.52], [8.986, 7.356, 19.834], [6.828, 0.231, 23.754], [10.262, 10.101, 17.253], [9.465, 9.468, 15.515], [8.758, 6.007, 22.113], [9.309, 3.558, 16.18], [4.251, 5.116, 15.986], [10.022, 3.967, 21.372], [8.332, 6.633, 16.029], [7.176, 10.277, 18.751], [0.436, 4.035, 17.51], [1.922, 5.517, 17.448], [3.235, 10.268, 18.243], [8.037, 2.666, 17.486], [0.281, 2.353, 20.398], [5.356, 5.807, 22.623], [1.549, 3.456, 19.144], [5.66, 2.172, 20.705], [4.588, 3.143, 19.174], [3.668, 9.399, 22.581], [5.054, 7.281, 19.38], [10.417, 5.959, 20.725], [7.695, 7.585, 21.407], [3.36, 1.303, 16.73], [2.007, 3.381, 16.107], [3.87, 8.276, 17.822], [6.74, 4.809, 23.597], [8.854, 5.3, 13.905], [0.46, 7.508, 21.877], [5.588, 9.85, 22.563], [1.808, 7.445, 17.774], [7.266, 4.548, 18.041], [7.502, 2.674, 21.664], [6.173, 6.217, 20.775], [6.999, 1.766, 19.053], [9.879, 5.372, 18.645], [2.08, 2.47, 21.498], [9.663, 2.637, 18.669], [2.832, 0.542, 21.326], [6.154, 7.878, 22.733], [4.292, 8.916, 15.12], [8.306, 6.486, 18.007], [3.672, 8.148, 20.372], [6.474, 0.263, 20.946], [4.714, 4.094, 21.6], [7.3, 8.825, 17.088], [3.602, 6.539, 23.125], [3.076, 4.132, 20.396], [8.132, 0.665, 16.865], [10.086, 7.441, 15.254], [8.637, 9.265, 22.024], [9.981, 0.799, 21.468], [4.768, 9.28, 12.568], [8.993, 2.394, 23.703], [6.644, 8.53, 19.705], [1.929, 5.633, 21.091], [4.548, 1.285, 22.15], [5.815, 7.902, 16.054], [10.27, 7.823, 17.261], [8.27, 0.923, 22.584], [1.71, 9.486, 17.053], [10.356, 9.242, 20.733], [8.394, 4.05, 22.798], [9.221, 10.0, 19.018], [1.6, 0.415, 19.43], [4.166, 0.544, 19.791], [2.552, 7.666, 21.881], [1.547, 9.597, 21.629], [5.205, 4.505, 17.752], [2.246, 5.214, 15.175], [7.706, 8.91, 13.211], [0.228, 5.516, 15.717], [0.641, 1.357, 16.705], [8.46, 1.284, 12.69], [9.809, 4.455, 14.872], [7.908, 9.812, 15.874], [2.796, 8.518, 14.99], [2.033, 7.289, 15.508], [0.457, 7.08, 13.109], [7.766, 6.284, 14.548], [2.106, 0.144, 13.464], [8.875, 4.642, 11.315], [5.253, 9.825, 14.171], [5.251, 5.086, 14.738], [5.406, 7.83, 12.224], [6.043, 6.59, 17.64], [6.78, 9.359, 14.564], [6.151, 6.422, 14.682], [5.19, 1.035, 14.777], [1.917, 9.157, 13.825], [4.537, 2.086, 12.528], [9.837, 1.97, 12.632], [6.895, 8.07, 11.999], [9.311, 6.48, 12.923]]}, "structure_after_r2SCAN": {"cell_angstrom": [10.5, 10.5, 29.0], "elements": "Si O O Si Si Si Si O O Si Si O Si O O O O O O Si O O Si O O O O Si O Si O Si O O O O O O Si O O O Si O Si O Si Si O Si O Si Si O O Si O O O O O O O Si O Si O O O O O O O O O O Hf O O O O O O Hf Hf O Hf Hf Hf Hf O Hf O O Hf Hf Hf O O O O O O Hf Hf O O O O O O O Hf O O Hf O O O O O Hf O Hf O O O O O O O Hf O Hf O Hf Hf O O O Hf O Hf Hf Be O O Be Be Be Be O O Be Be Be Be Be Be O O O O O O O O Be", "tags": "111001111100101010001101100110101000101010111000011100101001101101110101111211211211111112111211211121221121112122111221211122121221121121112211111111111111111111111111", "positions_angstrom": [[2.057, 1.71, 15.71], [4.222, 4.261, 10.805], [4.624, 6.694, 11.558], [3.596, 3.694, 6.637], [5.059, 10.08, 8.457], [5.768, 2.223, 13.427], [3.577, 5.496, 11.637], [8.468, 10.163, 12.148], [2.232, 1.205, 14.227], [1.288, 8.261, 12.427], [6.963, 6.134, 8.224], [6.933, 4.547, 8.515], [9.49, 9.732, 10.944], [4.485, 0.013, 5.246], [5.679, 3.703, 13.952], [4.47, 0.942, 7.761], [1.93, 2.679, 11.934], [0.477, 1.61, 7.904], [4.698, 9.013, 7.309], [1.615, 8.083, 7.096], [5.467, -0.061, 17.124], [10.419, 5.894, 9.33], [4.222, 6.594, 6.59], [10.439, 4.21, 11.362], [7.946, 3.666, 10.835], [10.227, 4.294, 7.246], [6.672, 10.283, 8.623], [3.668, 9.408, 11.312], [2.765, 0.224, 11.849], [5.058, 1.201, 6.244], [7.208, 1.729, 13.067], [3.952, 9.093, 5.845], [9.98, 0.187, 9.745], [4.401, 7.62, 5.309], [2.312, 8.982, 5.887], [0.42, 6.954, 7.023], [3.321, 5.211, 13.229], [8.428, 6.353, 7.522], [4.377, 3.178, 9.618], [5.656, 6.439, 7.332], [0.31, 9.303, 11.738], [4.059, 3.789, 8.184], [3.2, 1.816, 11.569], [3.398, 1.933, 9.989], [7.262, 3.268, 9.473], [4.502, 2.638, 5.793], [7.608, 0.792, 7.724], [0.862, 3.185, 7.721], [8.03, 2.126, 8.596], [7.811, 7.38, 10.737], [5.911, 2.566, 16.491], [0.882, 4.909, 10.186], [9.959, 5.845, 7.762], [2.048, 3.235, 6.621], [8.85, 8.467, 10.181], [10.395, 0.1, 8.158], [6.807, 6.996, 9.56], [1.39, 3.783, 9.148], [3.802, 5.15, 5.988], [4.326, 9.667, 9.864], [2.55, 8.238, 11.395], [8.996, 0.065, 7.295], [0.676, 3.827, 13.832], [5.116, 1.208, 16.179], [0.916, 9.347, 7.897], [0.452, 3.037, 12.468], [5.838, 2.547, 9.727], [8.648, 7.55, 13.608], [6.688, 1.162, 6.408], [2.108, 5.67, 10.892], [2.917, 7.122, 7.505], [8.694, 6.177, 11.334], [4.091, 5.424, 18.816], [1.167, 7.783, 19.24], [9.078, 7.248, 19.565], [6.9, 0.092, 23.458], [10.369, 9.994, 16.999], [9.528, 9.375, 15.292], [8.83, 5.869, 21.817], [9.346, 3.418, 15.898], [4.295, 5.035, 15.772], [10.094, 3.828, 21.076], [8.461, 6.398, 15.78], [7.268, 10.149, 18.518], [0.454, 3.911, 17.255], [1.947, 5.4, 17.22], [3.348, 10.117, 17.967], [8.088, 2.541, 17.221], [0.332, 2.24, 20.131], [5.428, 5.669, 22.327], [1.595, 3.32, 18.868], [5.726, 2.056, 20.414], [4.637, 3.007, 18.884], [3.741, 9.26, 22.285], [5.142, 7.127, 19.127], [10.482, 5.818, 20.437], [7.767, 7.447, 21.111], [3.466, 1.221, 16.539], [2.101, 3.295, 15.924], [4.019, 8.109, 17.511], [6.813, 4.67, 23.301], [8.833, 5.072, 13.484], [0.533, 7.37, 21.581], [5.66, 9.711, 22.267], [1.931, 7.301, 17.528], [7.328, 4.419, 17.79], [7.574, 2.535, 21.368], [6.255, 6.062, 20.486], [7.054, 1.64, 18.783], [9.916, 5.261, 18.373], [2.152, 2.332, 21.202], [9.705, 2.515, 18.407], [2.905, 0.404, 21.03], [6.226, 7.74, 22.437], [4.255, 8.91, 14.967], [8.317, 6.383, 17.736], [3.738, 8.023, 20.058], [6.546, 0.124, 20.65], [4.786, 3.956, 21.304], [7.398, 8.633, 16.869], [3.674, 6.4, 22.829], [3.139, 3.991, 20.106], [8.216, 0.518, 16.643], [10.183, 7.359, 15.082], [8.709, 9.126, 21.728], [10.053, 0.66, 21.172], [4.799, 9.231, 12.465], [9.065, 2.256, 23.407], [6.719, 8.386, 19.436], [2.001, 5.495, 20.795], [4.621, 1.146, 21.854], [5.77, 7.857, 15.871], [10.397, 7.778, 17.042], [8.342, 0.785, 22.288], [1.909, 9.353, 16.565], [10.418, 9.098, 20.464], [8.467, 3.912, 22.502], [9.316, 9.885, 18.75], [1.704, 0.216, 19.065], [4.261, 0.412, 19.497], [2.624, 7.528, 21.585], [1.619, 9.459, 21.333], [5.272, 4.389, 17.48], [2.277, 5.125, 14.971], [7.737, 8.826, 13.122], [0.239, 5.407, 15.477], [0.743, 1.254, 16.495], [8.522, 1.2, 12.604], [9.84, 4.339, 14.625], [7.966, 9.668, 15.688], [2.659, 8.647, 15.096], [2.05, 7.182, 15.305], [0.497, 6.959, 12.968], [7.796, 6.188, 14.304], [2.073, 0.074, 13.318], [8.726, 4.614, 11.704], [5.246, 9.764, 14.018], [5.228, 5.05, 14.466], [5.439, 7.783, 12.121], [6.117, 6.458, 17.387], [6.796, 9.269, 14.425], [6.179, 6.374, 14.472], [5.238, 0.958, 14.554], [1.83, 9.122, 13.742], [4.583, 1.958, 12.34], [9.906, 1.854, 12.514], [6.925, 8.038, 11.924], [9.394, 6.456, 12.722]]}, "run_times": ["melt and quench of 2 cells with the learned potential PET-MAD, 64 runs (168 atoms): 2,757 to 4,748 s each on 4 vCPUs (AMD EPYC, Intel Xeon).", "r²SCAN relaxation, 128 runs (168 atoms): 110 to 756 s each on 16 vCPUs (AMD EPYC, Intel Xeon).", "HSE06 single point, 4 runs (168 atoms): 396 to 638 s each on 16 vCPUs (AMD EPYC, Intel Xeon)."]}